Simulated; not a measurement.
{"formula": "MgZn2S3", "space_group": "Imm2", "property": "point defect", "of": {"defect": "Zn vacancy"}, "method": {"name": "HSE06 supercell at one k-point, with the atoms held where r²SCAN left them after a search in PBEsol, and corrected for its size", "program": "VASP 6.6.1, with our DFT code for the band gap and the permittivities, and pydefect 0.10.1 for the correction", "known_error": "This sort of defect wasn't checked systematically, but donors' levels deeper than 0.1 eV were 0.3 eV from measured ones on average, and anion vacancies' 0.5 eV; it binds localised holes less deeply than our study in r²SCAN, by up to 2 eV in the widest gaps."}, "notes": ["Charges from +4 to −2 were calculated, in a supercell of 48 atoms whose images lie 9.5 Å apart. There, at one mean-value k-point, away from Γ, VASP relaxed 51 defect structures with PBEsol, and then, with r²SCAN, the best at each charge that the defect held. A relaxation stops, often at its first step in the second functional, once it is predicted to gain under 4 meV more in the first or 8 meV in the second, and that gain is counted. One that runs out of steps may have up to 50 meV left. The size correction (after Kumagai and Oba) uses a static permittivity of 7.7 to 7.9 by axis.", "At a charge of 0 or above, the vacancy's holes can bond the anions around it in many ways. So further starting structures brought those anions together, or moved one towards the empty site. The most promising new structures, if any, were also relaxed in r²SCAN, and count where it finds them clearly lower. A still lower one isn't ruled out.", "Only the nearest neighbours are listed, so longer bonds may be left out.", "The remaining notes are on the crystal's structure and ground state.", "The gap in r²SCAN is typically 20 to 30% too narrow, by our tests."], "caution": "Some of these results are doubtful; see the notes after them.", "values": {"host_band_gap_eV": 3.69, "stable_charges": [2, 0, -2], "further_charges_may_be_stable": true, "transition_levels": [{"charges": "+2/0", "above_valence_band_eV": 0.86, "below_conduction_band_eV": 2.83}, {"charges": "0/-2", "above_valence_band_eV": 1.32, "below_conduction_band_eV": 2.37}]}, "structure": {"cell": {"a": 3.869, "b": 11.63, "c": 5.489}, "sites": [["Mg", "2a", 0, 0, 0], ["Zn", "4d", 0, 0.3315, 0.001], ["S", "2b", 0, 0.5, 0.2335], ["S", "4d", 0, 0.1716, 0.2585]], "relaxed_in": "r²SCAN", "starting_structure": "a calculated one from the Alexandria database"}, "ground_state": {"method": "r²SCAN", "program": "our DFT code", "energy_above_hull_meV_per_atom": 21, "magnetic_order": "none"}, "notes_on_the_results": {"notes": ["VASP then ran HSE06 on seven of the defect's structures and on the perfect cell, with the atoms held. Those are the states that were stable in r²SCAN or might become so, and the hybrid hasn't tested any other charge. The valence-band top is the perfect cell's highest level, moved by r²SCAN's step from its k-point to the true top, and the gap of 3.7 eV is HSE06's by our DFT code.", "As the Fermi level rises through the gap, the defect's charge goes from +2 to 0, then −2. (+2/0) lies 0.86 eV above the valence-band top and 2.83 eV below the conduction-band bottom. It takes more than one electron at once, and there the charge +1 lies at most 0.86 eV higher (which is what a free hole adds to the charge of 0), so the size of any negative U isn't known. (0/−2) lies 1.32 eV above the valence-band top and 2.37 eV below the conduction-band bottom. It takes more than one electron at once, but there the charge −1 lies 0.08 eV higher, so near that a negative U isn't shown.", "Counting from the valence-band top, the study from r²SCAN's energies, in the same gap, has (+2/0) at 0.79 eV; (0/−1) unsettled at 0.79 eV; (−1/−2) at 1.66 eV. That study's energy at a charge of −1 isn't plain r²SCAN's, whose self-interaction tends to spread a carrier. The trapped hole's energy is taken from its orbital, as calculated in the same structure without that carrier.", "At a charge of −2, its 4 nearest S (at first 2.34 Å away) move about 0.05 Å inwards. At a charge of 0, one S atom nearby moves 1.2 Å towards the site, and then has 1 S at 2.11 Å and 2 Mg at 2.54 Å. At a charge of +2, one S atom nearby moves 2.2 Å, into the empty site, and then has 2 S at 2.09 Å.", "With self-interaction taken out, the study in r²SCAN traps a hole 1.66 eV from the valence-band top, at a charge of −1. Methods can differ by half an eV or more on such a carrier, even on one structure.", "HSE06 often makes so wide a gap too narrow, by a few tenths of an eV or, in the widest, by over 2 eV, so levels may lie further from one edge or both than is given, and one just inside the true gap may be missed.", "Another form of this crystal is 4 meV per atom lower, so this one may be unstable to a distortion that this supercell can't hold."]}, "run_times": {"this_property": ["Our DFT code, r²SCAN single point (6 atoms, 72 k-points): 8 s on 4 vCPUs (AMD EPYC).", "Our DFT code, HSE06 single point (6 atoms, 48 k-points): 18 s on 16 vCPUs (AMD EPYC).", "Our DFT code, r²SCAN single point with band energies (6 atoms, 144 k-points, bands at 4 k-points): 8 s on 4 vCPUs (AMD EPYC).", "Our DFT code, r²SCAN DFPT Γ-point phonons, permittivity and Born charges with their ground state (6 atoms, 72 k-points, further k-points of its own for the field's response): 30 s on 4 vCPUs (AMD EPYC).", "pydefect, finite-size charge corrections, 61 runs: 2 to 4 s each on 4 vCPUs, summing to 2.4 min.", "Its runs, timed or not, include those on the perfect crystal, and the semilocal search for the defect's structures."]}}